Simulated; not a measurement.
{"formula": "V3Ru2", "space_group": "P4/mmm", "property": "electron–phonon coupling and superconductivity", "method": {"name": "An attempt at harmonic phonons and their coupling to the electrons by linear response in r²SCAN, without spin–orbit coupling, and then at the isotropic Eliashberg equations, with an assumed μ* of 0.13, the conventional value (arXiv:cond-mat/9604124), which we take at the phonons' root mean square energy", "program": "dft", "known_error": "In our tests on 39 superconductors it gave 0.3 to 5.5 times the measured transition temperature, and typically 1.3 times, on 20 its λ was typically 1.5 times the value inferred from experiment, and a few metals that hardly superconduct, or don't, got transitions of up to 12 K."}, "notes": ["In our test, V and two compounds of Ni got three to five times their measured transitions, and other crystals that are rich in V, Cr or Ni may too.", "The remaining notes are on the crystal's structure and ground state.", "r²SCAN can give a metal moments that are too large, or that the real one lacks, and can choose the wrong order."], "caution": "Some of these results are doubtful; see the notes after them.", "structure": {"cell": {"a": 2.975, "c": 15.033}, "sites": [["V", "1a", 0, 0, 0], ["V", "1d", 0.5, 0.5, 0.5], ["V", "2g", 0, 0, 0.2019], ["V", "2g", 0, 0, 0.4038], ["Ru", "2h", 0.5, 0.5, 0.0996], ["Ru", "2h", 0.5, 0.5, 0.3014]], "relaxed_in": "r²SCAN", "starting_structure": "a calculated one, made by putting other elements into a structure from the Materials Project or the Crystallography Open Database and relaxing it with the learned potential PET-OMat"}, "values": {"electron_phonon_coupling_lambda": null, "superconducting_temperature_K": null}, "ground_state": {"method": "r²SCAN", "program": "dft", "energy_above_hull_meV_per_atom": 39, "magnetic_order": "antiferromagnetic"}, "notes_on_the_results": {"notes": ["No value is given. The ground state has moments, which a run in PBEsol didn't keep, and this calculation is of the crystal without them.", "The run's numbers follow all the same. They may be far off.", "The DFT code relaxed the crystal again in r²SCAN, where its volume is 0.4% smaller. Linear response gave its harmonic phonons and their coupling to the electrons, on a mesh that stands for a supercell 12 Å wide. The electrons' smearing of 0.4 eV, with which the phonons were calculated, can hide a weak charge-density wave. For the sums over the Fermi surface, the phonons and their coupling were interpolated onto a much denser mesh.", "Coupling: λ = 1.91, with 1.02 states per eV per atom at r²SCAN's Fermi level. The phonons that couple have a logarithmic mean of 11.5 meV and a root mean square of 15.7 meV, so λ⟨ω²⟩ = 471 meV². That product goes inversely as the mass of the atoms that move, so it weighs light atoms most, and compares the strength of scattering only between crystals of like masses. The highest phonon is 41.4 meV.", "Phonons under 11.7 meV give half of λ. By wavevector, the 27% of the zone that couples most strongly gives half. The three lowest of the 30 branches give 50%. By the atoms that move, V gives 0.79 and Ru gives 1.12.", "Transition: the isotropic Eliashberg equations give 19.8 K with an assumed repulsion of μ* = 0.13 at the phonons' root mean square energy, 22.2 K with 0.10 and 17.6 K with 0.16. McMillan's formula gives 17.3 K, and Allen and Dynes's 20.3 K.", "The anisotropic equations, which let the gap vary over the Fermi surface as it can in a clean crystal, and follow the density of states away from the Fermi level, give 20.3 K. At a quarter of that temperature, the middle 90% of the states at the Fermi level have gaps of 2.35 to 4.79 meV, a spread of 62% of their mean.", "The coupling makes the electrons 1 + λ = 2.91 times as heavy, and with that their heat capacity over the temperature is γ = 35.04 mJ/(mol K²) per formula unit. The bands alone give a plasma energy of E = 4.0 eV and a Fermi speed of v = 0.28 × 10⁶ m/s, in the mean over directions. Without defects, the London penetration depth is then ħc√(1 + λ)/E = 84 nm. Mitrović's fit gives a superconducting gap of Δ = 4.02 meV for the isotropic transition, and so a coherence length of ħv/(πΔ(1 + λ)) = 5.05 nm.", "With an eighth of the points on the mesh for the Fermi surface, λ comes out within 1%, and the transition 0.2 K higher. The full mesh's density of states is within 3% of the converged one. The phonons' own mesh wasn't refined. At q = (0, 0, 0.5), q = (0.5, 0, 0.5) and q = (0.5, 0.5, 0.5) in the reciprocal axes of the cell that is given, where a distortion would double the primitive cell, the phonons are merely interpolated, so an instability there could be missed.", "Its λ is over 1.3, and one so large is often overstated. In our test, three compounds with one got about two to four times the λ that measurements give. Spin fluctuations are left out, and if they are strong here they would lower the transition, or remove it."]}, "run_times": {"this_property": ["r²SCAN single point, 2 runs (10 atoms): 8 s (64 k-points) and 24 s (676 k-points) on 4 vCPUs (Intel Xeon).", "r²SCAN relaxation (10 atoms, 324 k-points, 5 steps): 11 s on 16 vCPUs (Intel Xeon).", "r²SCAN DFPT electron–phonon coupling with its ground state, Boltzmann resistivity and Eliashberg equations (10 atoms, 432 k-points, 16-point q-mesh, 8,192-point fine k- and q-mesh): 28 min on 60 vCPUs (Intel Xeon).", "Together these used 28 vCPU-hours."]}}